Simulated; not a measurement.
{"formula": "Ba2AuGaN", "space_group": "P2_1/m", "property": "Mössbauer parameters", "of": {"nucleus": "197Au"}, "method": {"name": "r²SCAN+rVV10", "program": "dft", "known_error": "Those of linear gold(I) were 11 to 38% too small, and those of square-planar gold(III) up to 1.9 mm/s off, most of all where the measured one is near zero."}, "notes": ["Spin–orbit coupling is left out, which can move the gradients at and beside Au. In our tests it moved some heavy elements' by next to nothing, and Bi's in Bi₂Se₃ by over half.", "The line was fitted to shifts from −1.47 to +2.45 mm/s, so one outside that range may be further off."], "values": {"sites": {"Au": {"isomer_shift_mm_per_s": null, "quadrupole_splitting_mm_per_s": 3.95, "Vzz_1e21_V_per_m2": 37.1, "asymmetry": 0.16, "Vzz_axis": "at 80° to its shortest bond (to Ga)"}}}, "structure": {"cell": {"a": 7.347, "b": 4.368, "c": 8.726, "beta": 110.56}, "sites": [["Ba", "2e", 0.1698, 0.25, 0.3835], ["Ba", "2e", 0.2099, 0.25, 0.9605], ["Au", "2e", 0.648, 0.25, 0.3042], ["Ga", "2e", 0.5546, 0.25, 0.7156], ["N", "2e", 0.8233, 0.25, 0.8352]], "relaxed_in": "r²SCAN+rVV10", "starting_structure": "a calculated one from the Alexandria database"}, "ground_state": {"method": "r²SCAN+rVV10", "program": "dft", "energy_above_hull_meV_per_atom": 57, "magnetic_order": "none"}, "notes_on_the_results": {"notes": ["The parameters are for atoms at rest. Velocities are for the γ ray of 77.3 keV. The splitting has the sign of eQVzz, for the ground level's tabulated quadrupole moment Q of +547 mb (Stone, IAEA, INDC(NDS)-0833, 2021).", "At Au the isomer shift comes out as +6.21 mm/s.", "By Löwdin's projections in the DFT code, Au's d orbitals hold 9.66 electrons, and dxy + dx²−y² − (dxz + dyz)/2 − dz² is −0.04, with z along the axis of Vzz. These counts move charge from anions to cations, so they compare only between sites with like neighbours, and to about 0.03 electron. A positive imbalance makes Vzz more positive, but uneven p orbitals, which aren't counted, often outweigh it.", "The isomer shift is against a source in Pt, from the density at the nucleus by a straight line that is fitted to the measured shifts of 12 sites. It misses those by nearly a fifth of their range, so the shift isn't given as a value."]}, "run_times": {"this_property": ["r²SCAN+rVV10 single point with electric field gradients (10 atoms, 1,512 k-points): 36 s on 16 vCPUs (Intel Xeon).", "r²SCAN+rVV10 single point with electric field gradients on a coarser k-mesh as a check (10 atoms, 756 k-points): 3.0 min on 4 vCPUs (Intel Xeon).", "r²SCAN+rVV10 single point (10 atoms, 360 k-points): 20 s on 16 vCPUs (AMD EPYC).", "Together these used 27 vCPU-minutes."]}}